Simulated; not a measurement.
{"formula": "HfNBr", "space_group": "Pmmn", "property": "Seebeck coefficient against doping and temperature", "of": {"carriers": "electrons"}, "method": {"name": "Boltzmann equation at a constant relaxation time, on HSE06's bands with spin–orbit coupling, as our own script fitted them to its levels and r²SCAN's", "program": "The DFT code and BoltzTraP2 26.3.1", "known_error": "In our only tests with gaps over 1 eV in r²SCAN, on three oxides and TiCoSb, whose gaps reach 2.2 eV, it fell short of all 14 measured coefficients, typically by a third. Our checks add no k-points between the lines that a note describes, so a value can occasionally be off by several times what they show, above all where many bands cross near an edge, as in a supercell."}, "notes": ["Each mass is that of one parabolic band with as many electrons and the same conductivity or Seebeck coefficient.", "While one sign of carrier conducts, the coefficient depends on how the relaxation time changes with energy, and not on its length. The second set of values has scattering in proportion to the density of states, which in doped crystals missed measurements by more, nearly always falling short, and sometimes had the wrong sign.", "The highest power factor is sought among the dopings of 10¹⁷ to 10²¹ per cm³ that give the coefficient the carriers' own sign, and leave the Fermi level within 0.5 eV of the gap.", "Doping only moves the Fermi level in the static crystal's bands, which is crude at 10²¹ per cm³. Phonon drag and polarons are left out, and whether the crystal can be so doped or so heated isn't calculated.", "The remaining notes are on the crystal's structure and ground state.", "A real form can lie above another if it is made at high pressure or temperature. DFT can also misrank two forms, as r²SCAN puts rutile above anatase, and hcp Co above bcc.", "The gap in r²SCAN+rVV10 is typically 20 to 30% too narrow, by our tests."], "caution": "Some of these results are doubtful; see the notes after them.", "values": {"net_doping_per_cm3": [1e+18, 1e+19, 1e+20, 1e+21], "seebeck_coefficient_microvolt_per_K": {"300 K": [-494, -296, -104, -11], "600 K": [-554, -356, -160, -24], "900 K": [-590, -391, -194, -38]}, "seebeck_coefficient_with_scattering_by_density_of_states_microvolt_per_K": {"300 K": [-490, -292, -99, 0], "600 K": [-546, -348, -150, -1], "900 K": [-577, -379, -180, -5]}, "seebeck_coefficient_by_axis_microvolt_per_K": {"a": {"300 K": [-493, -295, -103, -9], "600 K": [-552, -353, -157, -19], "900 K": [-586, -388, -190, -32]}, "b": {"300 K": [-495, -297, -105, -13], "600 K": [-556, -358, -162, -27], "900 K": [-592, -394, -197, -42]}, "c": {"300 K": [null, null, null, null], "600 K": [null, null, null, null], "900 K": [null, null, null, null]}}, "conductivity_over_relaxation_time_1e18_per_ohm_m_s": {"300 K": [0.054, 0.54, 5.2, 34], "600 K": [0.051, 0.51, 5.0, 34], "900 K": [0.049, 0.49, 4.7, 33]}, "conductivity_over_relaxation_time_by_axis_1e18_per_ohm_m_s": {"a": {"300 K": [0.068, 0.68, 6.5, 38], "600 K": [0.064, 0.64, 6.2, 38], "900 K": [0.06, 0.6, 5.8, 36]}, "b": {"300 K": [0.094, 0.94, 9.1, 65], "600 K": [0.09, 0.9, 8.8, 64], "900 K": [0.086, 0.86, 8.4, 62]}, "c": {"300 K": [null, null, null, null], "600 K": [null, null, null, null], "900 K": [null, null, null, null]}}, "fermi_level_above_the_conduction_band_bottom_eV": {"300 K": [-0.1, -0.03, 0.06, 0.47], "600 K": [-0.23, -0.11, 0.04, 0.47], "900 K": [-0.38, -0.2, 0.0, 0.46]}, "conductivity_mass_in_electron_masses": {"300 K": [0.52, 0.52, 0.54, 0.82], "600 K": [0.55, 0.55, 0.57, 0.83], "900 K": [0.58, 0.58, 0.6, 0.86]}, "seebeck_mass_in_electron_masses": {"300 K": [1.0, 0.98, 0.81, 0.38], "600 K": [0.8, 0.79, 0.72, 0.4], "900 K": [0.7, 0.7, 0.66, 0.43]}, "highest_power_factor_over_relaxation_time_1e10_W_per_m_K2_s": {"300 K": 6.8, "600 K": 13, "900 K": 18}, "doping_at_that_power_factor_per_cm3": {"300 K": 4e+19, "600 K": 9e+19, "900 K": 1e+20}, "seebeck_coefficient_at_that_power_factor_microvolt_per_K": {"300 K": -168, "600 K": -172, "900 K": -175}, "gap_of_these_bands_eV": 3.25}, "structure": {"origin_choice": 2, "cell": {"a": 3.558, "b": 4.099, "c": 8.638}, "sites": [["Hf", "2a", 0.25, 0.25, 0.0998], ["N", "2b", 0.25, 0.75, 0.0354], ["Br", "2b", 0.25, 0.75, 0.6605]], "relaxed_in": "r²SCAN+rVV10", "starting_structure": "a measured one from the Crystallography Open Database"}, "ground_state": {"method": "r²SCAN+rVV10", "program": "dft", "energy_above_hull_meV_per_atom": 22, "magnetic_order": "none"}, "notes_on_the_results": {"notes": ["The bands are r²SCAN's, corrected by a fit to HSE06's own levels at 63 k-points. Near the edges the fit misses a point that is left out of it by about 1 meV, on average.", "The bands have a gap of 3.25 eV, against a gap of 2.53 eV in r²SCAN with spin–orbit coupling.", "Within 0.3 eV of their bottom, the conduction bands have minima at Γ (one valley).", "The sums count the calculated bands' states within 1.2 eV of the band edges, with BoltzTraP2's limit on the Fermi function's argument (fd._FD_XMAX) set to 60. For the second set, our script finds the mean squared velocity at each energy in bins of 0.005 meV, on up to eight randomly shifted k-meshes.", "BoltzTraP2 interpolated the bands from 280 k-points that symmetry leaves distinct, and misses further points near the edges by about 1 meV. The crystal's lattice planes lie up to 8.6 Å apart, so each k-point near a band edge was put on a line of 12 across the zone, at right angles to those planes. As a check, the sums were repeated with lines of half as many, and with a Fourier series that is smoother from one line to the next, each time with other random shifts. That changes the given tables of Seebeck coefficients and conductivities by 4% or less, with a coefficient's size taken as at least 86 μV/K and at most 500. Any that it changes by over 5%, or doesn't give, is null, as is an axis's coefficient wherever its conductivity is. So is any mass or power factor that rests on one, or itself changes by over 10%, or whose best doping isn't settled. The values along an axis are null wherever it conducts under 2% as well as the best, since the fit's errors of a few meV can exceed the bands' own dispersion along it.", "The values without an axis are for grains of all orientations side by side. It can conduct under 5% as well along c as it does at best, so the coefficient there is of little use.", "The remaining notes are on the crystal's structure and ground state.", "The crystal lies 22 meV per atom above another structure of this formula, one from the Materials Project in space group R-3m."]}, "run_times": {"this_property": ["r²SCAN single point, 2 runs (6 atoms): 7 s (80 k-points) and 8 s (336 k-points) on 4 vCPUs (AMD EPYC).", "r²SCAN single point with band energies, 2 runs (6 atoms, 80 k-points): 5 s (bands at 5 k-points) and 11 s (bands at 100 k-points) on 4 vCPUs (AMD EPYC).", "r²SCAN+SOC single point with band energies, 3 runs (6 atoms, 80 k-points): from 13 s (bands at 72 k-points) to 17 s (bands at 85 k-points) on 16 vCPUs (Intel Xeon), summing to 45 s.", "r²SCAN+SOC single point with band energies, 2 runs (6 atoms, 80 k-points): 21 s (bands at 16 k-points) and 23 s (bands at 6 k-points) on 4 vCPUs (Intel Xeon).", "Gaussian-process model of a hybrid's correction to the bands, 3 runs: 1 s each on 4 vCPUs (AMD EPYC), summing to 3 s.", "HSE06+SOC single point with band energies, 2 runs (6 atoms, 36 k-points, light settings): 49 s (bands at 20 k-points) and 95 s (bands at 27 k-points) on 16 vCPUs (Intel Xeon).", "r²SCAN+SOC single point with band energies (6 atoms, 80 k-points, bands at 95 k-points): 10 s on 16 vCPUs (Intel Xeon).", "BoltzTraP2, band interpolation and Boltzmann transport, 3 runs (6 atoms, 4 bands): from 19 s to 22 s (both of those: 280 irreducible k-points) on 4 vCPUs (AMD EPYC), summing to 62 s.", "BoltzTraP2, band interpolation and search for valleys (6 atoms, 4 bands, 191 irreducible k-points): 7 s on 4 vCPUs (AMD EPYC).", "Together these used 63 vCPU-minutes."]}}